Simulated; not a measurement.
{"formula": "BaIrZn3", "space_group": "P4/nmm", "property": "optical response and colour of a metal", "method": {"name": "r²SCAN", "program": "dft", "known_error": "In our tests on 21 metals, its reflectance near 633 nm missed the measured one by 4 percentage points in the median, but by 19 to 28 in copper, TiN and AuAl₂, and in an earlier test by 38 in VN."}, "notes": ["The spectrum is that of independent particles, without local fields or spin–orbit coupling. The free electrons' damping isn't calculated, but taken as 0.1 eV. The transitions between bands are smeared by 0.1 eV, and their lifetimes, which would smooth peaks and dips, are left out.", "A reflectance is a flat surface's at normal incidence, and the colour is that of its mirror reflection in daylight. They and ε are means over polarisations. The film is free-standing and has that mean ε, and the sunlight is AM1.5G. The sphere is far smaller than the wavelength, and a value for a range is a mean over photon energy. The dip is the lowest clear local minimum from 390 to 750 nm, and its place is only rough.", "The lowest plasmon is taken as the first energy at which ε₁ rises through zero with an ε₂ under 2, or under 5 if that zero is sharp. The strongest peak of energy loss can lie far higher. Over 8 eV ε₁ often grazes zero, so the plasmon can be many eV wide, and another zero could have counted. Its energy hasn't been tested against measurement."], "caution": "The crystal's structure or ground state is in some doubt; see the notes after the results.", "structure": {"origin_choice": 2, "cell": {"a": 6.885, "c": 4.869}, "sites": [["Ba", "2a", 0.75, 0.25, 0], ["Ir", "2c", 0.25, 0.25, 0.4856], ["Zn", "2c", 0.25, 0.25, 0.9858], ["Zn", "4e", 0, 0, 0.5]], "relaxed_in": "r²SCAN", "starting_structure": "a calculated one from the Open Quantum Materials Database"}, "values": {"unscreened_plasma_energy_of_free_electrons_eV": 4.47, "polarisation_of_plasmon_and_onset": "none, as they are those of the mean ε", "lowest_plasmon_eV": 12.17, "interband_onset_eV": null, "reflectance_percent": {"450 nm": 37, "550 nm": 30, "633 nm": 24, "650 nm": 21}, "permittivity_at_633_nm": {"ε1": 6.5, "ε2": 3.9}, "dip_in_reflectance": {"wavelength_nm": 710, "reflectance_percent": 17}, "interband_ε2": {"0.5 eV": 5.9, "0.75 eV": 5.4, "1 eV": 4.2, "1.25 eV": 4.5, "1.5 eV": 4.0, "2 eV": 4.2, "3 eV": 8.0, "5 eV": 8.2}, "colour_CIELAB": {"L*": 62, "a*": -4, "b*": -8, "C*": 9}, "sunlight_absorbed_by_an_opaque_piece_percent": 58, "daylight_through_a_10_nm_film_percent": 50, "width_of_hyperbolic_range_eV": 0.0, "absorption_of_a_small_sphere_in_water_um2_per_um3": {"400 to 700 nm": 13, "700 to 1350 nm": 18}, "mean_interband_ε2_from_800_to_2500_nm": 4.8}, "ground_state": {"method": "r²SCAN", "program": "dft", "energy_above_hull_meV_per_atom": 0, "magnetic_order": "none"}, "notes_on_the_results": {"notes": ["The free electrons' plasma energy is 4.47 eV (4.5 across c and 4.4 along c). The mean ε₁ first rises through zero at 1.53 eV, but with an ε₂ of 4.3 that is too damped to count as a plasmon. With such a loss a zero counts only if its width is under a fifth of its energy, and this one's width is 0.67 eV. The lowest zero that is sharp, or has little loss, is the plasmon at 12.17 eV.", "Up to 8 eV, the mean ε₂ of the transitions between bands has local peaks of 10 at 2.7 eV, 11 at 3.8 eV and 7.9 at 5.7 eV. It is already over 1 at 0.3 eV, the lowest energy that is looked at, so no onset is given. A clear window, in which it stays under 1 just above the plasmon, is looked for only where the plasmon lies under 5 eV.", "Between 0.5 and 5 eV, a small sphere of it in water absorbs with its most prominent peak at 1.45 eV, where its cross-section for each volume is 24 μm² per μm³ and ε is −0.87 + 4.8i. By 5 eV that cross-section has risen further, to 60. The sphere's plasmon needs ε₁ near −3.5 and a small ε₂.", "The remaining notes are on the crystal's structure and ground state.", "The crystal's relaxation moved far from the starting structure."]}, "run_times": {"this_property": ["r²SCAN single point with independent-particle optics (10 atoms, 250 k-points, 149 bands, k·p interpolation between the k-points): 2.4 min on 4 vCPUs (Intel Xeon)."]}}